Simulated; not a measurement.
{"formula": "SnBrCl", "space_group": "Pnma", "property": "lattice thermal conductivity", "of": {"temperature_K": 300}, "method": {"name": "the phonons' Boltzmann equation with three-phonon, four-phonon and isotope scattering, and wave-like tunnelling between branches, on forces from r²SCAN+rVV10", "program": "The DFT code, phono3py 4.13 and FourPhonon 1.3, with our own scripts for the force constants", "known_error": "In our tests near 300 K, some in PBEsol, crystals that were too anharmonic for this method or had imaginary modes came out at 0.3 to 4 times the measured value."}, "notes": ["The crystal is taken as perfectly ordered, and any mixing of its elements on one kind of site, as in a solid solution, would usually lower the conductivity, and greatly if their masses differ widely.", "Wavevectors q are in the reciprocal axes of the conventional cell.", "The values leave out spin–orbit coupling.", "The remaining notes are on the crystal's structure and ground state.", "The gap of a halide in r²SCAN+rVV10 is typically 25 to 35% too narrow, by our tests."], "caution": "Some of these results are doubtful; see the notes after them.", "structure": {"cell": {"a": 8.3, "b": 4.18, "c": 9.817}, "sites": [["Sn", "4c", 0.1406, 0.25, 0.162], ["Br", "4c", -0.0038, 0.25, 0.6736], ["Cl", "4c", 0.3489, 0.25, 0.445]], "relaxed_in": "r²SCAN+rVV10", "starting_structure": "a calculated one from the Materials Cloud three-dimensional crystals database, as copied in the data set Massive Atomic Diversity"}, "values": {"conductivity_W_per_m_K": null}, "ground_state": {"method": "r²SCAN+rVV10", "program": "dft", "energy_above_hull_meV_per_atom": 0, "magnetic_order": "none"}, "notes_on_the_results": {"notes": ["The conductivity isn't settled, since at 300 K the calculated widths of its phonons are on average 13.7% of their frequencies, and we trust this perturbation theory only up to 8%. The fitted force constants give no imaginary phonon.", "Much of the heat would pass by tunnelling between modes, which this method overestimates in a crystal of weakly bound layers, chains or molecules. The solution itself came to 0.56 W/(m K), as a mean over directions. That and the figures below may be far off, and count as no values. In our tests, crystals that were too anharmonic mostly came out at 0.4 to 0.9 times their measured conductivities, but CuI at 4 times. The force constants were fitted to the forces in 118 randomly displaced supercells, with Born charges found by perturbation theory with r²SCAN.", "By direction, the solution came to 0.38 W/(m K) along a, 0.89 along b and 0.41 along c. The lowest isn't settled, since much of it is tunnelling between modes, which this method overestimates across weakly bound layers or chains. The middle principal value, 0.41, may be too high, since 43% of it is tunnelling between modes, which this method overestimates across weakly bound chains or molecules.", "The heat capacity is 1.42 MJ/(m³ K). In displacements as large as classical thermal motion's, the cubic forces are 24% of the harmonic ones. The strongest bonds set that figure, which says little of a loosely held atom. Over all the modes, most of which carry little heat, the phonons' widths are on average 13.7% of their frequencies. Four-phonon collisions make 21% of the scattering of those that carry the heat.", "Half of the heat is carried by phonons below 23 cm⁻¹, and nine tenths below 78, in a spectrum that reaches 245. Half is carried by free paths of over 8.3 nm, in modes that hold 0.83% of the heat capacity. Half is carried by phonons that are faster than 1.4 km/s, and half by those that live longer than 5.7 ps. These medians follow whichever modes still carry the heat, so more scattering can raise them.", "By frequency, in steps of 20 cm⁻¹ from zero, the shares of the heat are 40, 32, 13, 5, 2, 2 and 1%, with 5% above 140. By branch, counted from the lowest at each wavevector, the first 6 carry 25, 22, 20, 4, 3 and 2%, and the other 30 together 24%.", "These are the 8 modes with the largest shares of the heat on this mesh of 735 wavevectors, each with its number of equivalent wavevectors, its frequency, speed and lifetime, and their joint share: branch 3 at q = (0, 1/15, 0), ×2, 16 cm⁻¹, 2.9 km/s, 27 ps, 3.9%; branch 1 at q = (0, 0, 1/7), ×2, 9 cm⁻¹, 1.7 km/s, 58 ps, 2.5%; branch 3 at q = (0, 1/15, 1/7), ×4, 21 cm⁻¹, 2.8 km/s, 10 ps, 2.2%; branch 2 at q = (1/7, 1/15, 1/7), ×8, 14 cm⁻¹, 1.4 km/s, 19 ps, 2.2%; branch 2 at q = (1/7, 0, 0), ×2, 10 cm⁻¹, 1.6 km/s, 40 ps, 2.1%; branch 1 at q = (0, 1/15, 1/7), ×4, 10 cm⁻¹, 1.5 km/s, 33 ps, 2.0%; branch 1 at q = (1/7, 1/15, 1/7), ×8, 13 cm⁻¹, 1.5 km/s, 15 ps, 1.8%; branch 3 at q = (0, 0, 1/7), ×2, 11 cm⁻¹, 2.3 km/s, 22 ps, 1.7%. The modes nearest Γ also stand for the longer waves that the mesh misses, so their shares, and those of the lowest frequencies, depend on the mesh. The four-phonon rates are sampled at random, so the lifetime and share of a mode that is scattered mostly that way can be far off.", "It would be 19% higher without four-phonon scattering, the same with one isotope of each element, and the same by relaxation times, which treat every collision as resisting the flow. Tunnelling between modes gives 37% of it, or 0.21 W/(m K), which is left out of the shares of the heat above. Our own correction for the longest sound waves, which phono3py's mesh samples poorly, gives 9% of the conductivity. In grains of 100 nm, whose walls scatter every phonon, it is 0.50 W/(m K), or 89% as much. That includes 0.21 W/(m K) of tunnelling, which was calculated again with the walls' scattering added to the modes' widths. Of the heat in those grains, tunnelling aside, half is carried below 28 cm⁻¹ and nine tenths below 91, and the lowest three branches carry 61%. Tunnelling isn't calculated again for the mean values without four-phonon scattering and with one isotope of each element, but is held at 0.21 W/(m K).", "By the fitted force constants, the lowest optical mode at Γ is 27 cm⁻¹, moving the atoms mostly along b, with 95% of its kinetic energy on Sn; and the lowest mode of the waves that double the cell, at q = (0, 0, 1/2), is 23 cm⁻¹, moving the atoms mostly along b, with 81% of its kinetic energy on Sn and 14% on Br. Under 40 cm⁻¹ the fit can be off by tens of cm⁻¹, and can hide a weak instability. A mode can be low because its atoms are heavy, so these shares needn't show which atom is held most loosely.", "At 300 K its phonons are strongly damped. Heat then also shifts their frequencies, which is left out, and can change the value by a third or more.", "A separate calculation of its harmonic spectrum, by frozen waves, found no imaginary mode at its own wavevectors."]}, "run_times": {"this_property": ["Drawing of randomly displaced supercells: 2 s on 4 vCPUs (AMD EPYC).", "r²SCAN+rVV10 single point, 4 runs: from 17 s to 22 s (both of those: 60 atoms, 1 k-point) on 4 vCPUs (AMD EPYC), summing to 77 s.", "r²SCAN+rVV10 single point, 118 runs: from 7 s (36 atoms, 2×2×2 k-mesh) to 24 s (60 atoms, 2×2×2 k-mesh) on 16 vCPUs (AMD EPYC), summing to 25 min.", "r²SCAN DFPT permittivity and Born charges with their ground state (12 atoms, 60 k-points, further k-points of its own for the field's response): 76 s on 4 vCPUs (Intel Xeon Platinum 8488C).", "phono3py and FourPhonon, phonon Boltzmann transport with three-phonon scattering and randomly sampled four-phonon processes, after a fit of force constants to given forces (12 atoms, 735 three-phonon q-points): 3.9 min on 16 vCPUs (Intel Xeon).", "Together these used 7.9 vCPU-hours."]}}